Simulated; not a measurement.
{"formula": "Ba2RhZrO6", "space_group": "Fm-3m", "property": "Bader charges", "method": {"name": "r²SCAN, with Bader's analysis of the density", "program": "our DFT code", "known_error": "In our tests on over 100 crystals, our DFT code's and VASP's mean charges of an element differed by 0.01 e in the median, and by about 0.3 e at most, in perchlorates, where our DFT code's match a calculation with all the electrons."}, "notes": ["A Bader charge is not an oxidation state: in a salt it's usually smaller, and in an alloy it also counts how the atoms share the space.", "Our own script averages the atoms' charges, and gives any maximum of the density on a bond between two like atoms of a non-metal or metalloid to those atoms.", "Electrons between the atoms, as in an electride, count as an atom's unless the density has a maximum there.", "The remaining notes are on the crystal's structure and ground state.", "Without a U, r²SCAN can turn an insulating oxide or halide with moments into a metal.", "r²SCAN can give a metal moments that are too large, or that the real one lacks, and can choose the wrong order."], "caution": "The crystal's structure or ground state is in some doubt; see the notes after the results.", "values": {"mean_charges_e": {"Ba": 1.58, "Rh": 1.64, "Zr": 2.58, "O": -1.23}, "mean_basin_volumes_Å3": {"Ba": 21.3, "Rh": 10.7, "Zr": 9.8, "O": 12.3}}, "structure": {"cell": {"a": 8.185}, "sites": [["Ba", "8c", 0.25, 0.25, 0.25], ["Rh", "4a", 0, 0, 0], ["Zr", "4b", 0.5, 0.5, 0.5], ["O", "24e", 0.2452, 0, 0]], "relaxed_in": "r²SCAN", "starting_structure": "a calculated one from the Alexandria database"}, "ground_state": {"method": "r²SCAN", "program": "our DFT code", "energy_above_hull_meV_per_atom": 16, "magnetic_order": "ferromagnetic"}, "notes_on_the_results": {"notes": ["The remaining notes are on the crystal's structure and ground state.", "The Rh ions lie on a symmetry axis and, by a rough count from the net moment, may have their d level partly filled. Uniform strains that split it led to no clearly lower state, but no run started from a Jahn–Teller distortion that alternates from ion to ion. So r²SCAN could have missed a gap that needs such a distortion, or an order of the orbitals or charges.", "The ground state leaves out spin–orbit coupling, which is strong on Rh, and can change or remove the moments, and with them the order and any gap."]}, "run_times": {"this_property": ["Our DFT code, r²SCAN single point with Bader charges (10 atoms, 1,024 k-points, spin-polarised): 31 s on 4 vCPUs (AMD EPYC)."]}}